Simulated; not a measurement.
{"formula": "Zr2Ni7", "space_group": "C2/m", "property": "electric field gradients and quadrupole couplings", "method": {"name": "r²SCAN", "program": "our DFT code", "known_error": "In our tests on 74 crystals, 83 quadrupole couplings of various elements lay typically 10% from the measured ones, and within 25% four times in five, though small ones can be far off."}, "notes": ["The gradients are for atoms at rest. Vzz is the tensor's principal value of largest size. A coupling is the size of eQVzz/h, for the isotope's tabulated quadrupole moment Q (Stone, IAEA, INDC(NDS)-0833, 2021). A site's number counts its element's sites in the structure's order."], "caution": "Some of these results are doubtful; see the notes after them.", "values": {"sites": {"Zr": {"Vzz_1e21_V_per_m2": 4.73, "asymmetry": 0.07, "isotope": "91Zr", "quadrupole_coupling_size_MHz": 20.1, "highest_NQR_line_MHz": 6.03}, "Ni1": {"Vzz_1e21_V_per_m2": -4.19, "asymmetry": 0.53, "Vzz_axis": "along b", "isotope": "61Ni", "quadrupole_coupling_size_MHz": 16.4, "highest_NQR_line_MHz": 8.59}, "Ni2": {"Vzz_1e21_V_per_m2": -3.61, "asymmetry": 0.63, "Vzz_axis": "at 34° to its shortest bond (to Ni)", "isotope": "61Ni", "quadrupole_coupling_size_MHz": 14.1, "highest_NQR_line_MHz": 7.52}, "Ni3": {"Vzz_1e21_V_per_m2": -1.78, "asymmetry": 0.48, "Vzz_axis": "at 30° to its shortest bond (to Ni)", "isotope": "61Ni", "quadrupole_coupling_size_MHz": 6.95, "highest_NQR_line_MHz": 3.61}}}, "structure": {"cell": {"a": 4.648, "b": 8.157, "c": 6.24, "beta": 106.02}, "sites": [["Zr", "4i", 0.1083, 0, 0.2723], ["Ni", "2b", 0, 0.5, 0], ["Ni", "4e", 0.25, 0.25, 0], ["Ni", "8j", 0.1268, 0.3337, 0.3434]], "relaxed_in": "r²SCAN", "starting_structure": "a calculated one from the Materials Project"}, "ground_state": {"method": "r²SCAN", "program": "our DFT code", "energy_above_hull_meV_per_atom": 0, "magnetic_order": "none"}, "notes_on_the_results": {"notes": ["By Löwdin's projections, Ni1's d orbitals hold 8.84 electrons, and dxy + dx²−y² − (dxz + dyz)/2 − dz² is 0.00, with z along the axis of Vzz; Ni2's d orbitals hold 8.85 electrons, and dxy + dx²−y² − (dxz + dyz)/2 − dz² is +0.02, with z along the axis of Vzz; Ni3's d orbitals hold 8.85 electrons, and dxy + dx²−y² − (dxz + dyz)/2 − dz² is −0.03, with z along the axis of Vzz. These counts move charge from anions to cations, so they compare only between sites with like neighbours, and to about 0.03 electron. A positive imbalance makes Vzz more positive, but uneven p orbitals, which aren't counted, often outweigh it.", "The gradient at Ni1, Ni2 and Ni3 is less sure than the known error says. In our repeats of gradients over 0.3 × 10²¹ V/m² that passed our other checks, our DFT code's and VASP's sizes differed by over a quarter at 17 of 48 sites of Ni and 12 of 44 of Ir, against 4% of all others.", "At Zr, a coarser mesh of k-points may change the gradient by up to a quarter, or by 0.04 × 10²¹ V/m² where it is small.", "The remaining notes are on the crystal's structure and ground state.", "The crystal's relaxation began in space group C2/m with 18 atoms in the primitive cell, and ended within 0.03 Å of a smaller cell in that group."]}, "run_times": {"this_property": ["Our DFT code, r²SCAN single point with electric field gradients, 2 runs (9 atoms): 37 s (1,728 k-points) and 55 s (3,600 k-points) on 16 vCPUs (AMD EPYC).", "Our DFT code, r²SCAN single point (9 atoms, 756 k-points): 21 s on 16 vCPUs (AMD EPYC).", "Together these used 30 vCPU-minutes."]}}